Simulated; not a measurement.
{"formula": "La4B4Br5", "space_group": "C2/m", "property": "plasma frequency and Fermi velocity", "method": {"name": "r²SCAN+rVV10", "program": "The DFT code and BoltzTraP2 26.3.1", "known_error": "In our tests on 28 metals, its plasma frequencies missed the measured ones by 13% in the median and were mostly too high, most of all in the magnets Fe and FeSn, at 1.7 and 2.6 times the measured."}, "notes": ["BoltzTraP2 interpolated the bands from 6170 irreducible k-points. The sums over the Fermi surface are at 300 K, without spin–orbit coupling. The plasma frequency is Drude's, unscreened. All electrons are taken to have one mean free path λ, which isn't calculated. Correlations that make electrons heavier are left out."], "caution": "Some of these results are doubtful; see the notes after them.", "structure": {"cell": {"a": 18.247, "b": 4.296, "c": 19.122, "beta": 117.77}, "sites": [["La", "4i", 0.1157, 0, 0.3014], ["La", "4i", 0.1581, 0, 0.583], ["La", "4i", 0.3411, 0, 0.2248], ["La", "4i", 0.3722, 0, 0.8768], ["B", "4i", 0.1918, 0, 0.2136], ["B", "4i", 0.2734, 0, 0.3256], ["B", "8j", 0.233, 0.3154, 0.2702], ["Br", "2a", 0, 0, 0], ["Br", "2d", 0, 0.5, 0.5], ["Br", "4i", 0.0401, 0, 0.6666], ["Br", "4i", 0.22, 0, 0.9061], ["Br", "4i", 0.3332, 0, 0.5666], ["Br", "4i", 0.4955, 0, 0.1832]], "relaxed_in": "r²SCAN+rVV10", "starting_structure": "a measured one from the Crystallography Open Database"}, "values": {"plasma_frequency_eV": 1.66, "rms_fermi_velocity_1e5_m_per_s": 7.17, "resistivity_times_mean_free_path_1e-16_ohm_m2": 136, "lowest_plasma_frequency_eV": 0.11, "highest_plasma_frequency_eV": 2.84, "resistivity_times_mean_free_path_along_best_axis_1e-16_ohm_m2": 46.8, "resistivity_times_mean_free_path_along_worst_axis_1e-16_ohm_m2": null}, "ground_state": {"method": "r²SCAN+rVV10", "program": "dft", "energy_above_hull_meV_per_atom": 0, "magnetic_order": "none"}, "notes_on_the_results": {"notes": ["The plasma frequency is 2.84 eV along b, 0.46 at 2° from [101] and 0.11 along [10−1], with a root mean square of 1.66. On their own k-mesh, these sums have 0.053 states per eV and atom at the Fermi level.", "The resistivity times λ is 46.8 × 10⁻¹⁶ Ω m² along b, 1700 at 12° from [101] and 6900 at 9° from [10−1], with a harmonic mean of 136. A product of over 999 isn't given as a value, since it is only rough, and the k-mesh's noise can make it far too low.", "A plasma frequency under 0.2 eV may be mostly the k-mesh's noise.", "Its free electrons move almost only along one direction. Such a metal often opens a gap by a Peierls distortion, which needs a larger cell or less symmetry than the relaxation allows."]}, "run_times": {"this_property": ["r²SCAN+rVV10 single point with band energies, 15 runs (26 atoms, 80 k-points): from 35 s (bands at 43 k-points) to 5.8 min (bands at 1,542 k-points) on 16 vCPUs (AMD EPYC), summing to 38 min.", "BoltzTraP2, band interpolation and Boltzmann transport, 5 runs (26 atoms, 4 bands): from 2 s (43 irreducible k-points) to 17 s (1,862 irreducible k-points) on 4 vCPUs (AMD EPYC), summing to 28 s.", "BoltzTraP2, band interpolation and Boltzmann transport (26 atoms, 4 bands, 6,170 irreducible k-points): 95 s on 32 vCPUs (AMD EPYC).", "Together these used 11 vCPU-hours."]}}